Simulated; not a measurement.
{"formula": "NbFePt3", "space_group": "C2/c", "property": "plasma frequency and Fermi velocity", "method": {"name": "r²SCAN", "program": "The DFT code and BoltzTraP2 26.3.1", "known_error": "In our tests on 28 metals, its plasma frequencies missed the measured ones by 13% in the median and were mostly too high, most of all in the magnets Fe and FeSn, at 1.7 and 2.6 times the measured."}, "notes": ["BoltzTraP2 interpolated the bands from 3064 irreducible k-points. The sums over the Fermi surface are at 300 K, without spin–orbit coupling. The plasma frequency is Drude's, unscreened. All electrons are taken to have one mean free path λ, which isn't calculated. Correlations that make electrons heavier are left out.", "These are the figures of the magnetic order that is given, and can change much with that order.", "The remaining notes are on the crystal's structure and ground state.", "r²SCAN puts the magnetic metals Cr, Fe and Co too low in energy beside many of their compounds, so one that has been made can seem unstable, most of all where that element is among its competing phases.", "r²SCAN can give a metal moments that are too large, or that the real one lacks, and can choose the wrong order."], "values": {"plasma_frequency_eV": 3.76, "rms_fermi_velocity_1e5_m_per_s": 3.81, "resistivity_times_mean_free_path_1e-16_ohm_m2": 15.0, "lowest_plasma_frequency_eV": 2.8, "highest_plasma_frequency_eV": 4.31, "resistivity_times_mean_free_path_along_best_axis_1e-16_ohm_m2": 12.6, "resistivity_times_mean_free_path_along_worst_axis_1e-16_ohm_m2": 23.2, "spin_polarisation_of_current_percent": -17}, "structure": {"cell": {"a": 4.781, "b": 14.087, "c": 4.771, "beta": 109.28}, "sites": [["Nb", "4e", 0, 0.1469, 0.25], ["Fe", "4e", 0, 0.3571, 0.25], ["Pt", "4e", 0, 0.5543, 0.25], ["Pt", "4e", 0, 0.7497, 0.25], ["Pt", "4e", 0, 0.9465, 0.25]], "relaxed_in": "r²SCAN", "starting_structure": "a calculated one from the Alexandria database"}, "ground_state": {"method": "r²SCAN", "program": "dft", "energy_above_hull_meV_per_atom": 55, "magnetic_order": "ferromagnetic"}, "notes_on_the_results": {"notes": ["The plasma frequency is 4.31 eV at 6° from [101], 4.00 at 6° from [10−1] and 2.80 along b, with a root mean square of 3.76.", "The resistivity times λ is 12.6 × 10⁻¹⁶ Ω m² at 9° from the normal to the ab plane, 12.9 at 9° from a and 23.2 along b, with a harmonic mean of 15.0.", "The mean plasma frequency is 2.42 eV for the majority spin and 2.88 eV for the minority spin, which add in squares. In these sums the two spins have 0.22 and 0.35 states per eV and atom, with root-mean-square velocities of 3.96 and 3.71 × 10⁵ m/s. With one relaxation time, the current's spin polarisation is 17%, in favour of the minority spin."]}, "run_times": {"this_property": ["r²SCAN single point with band energies, 15 runs (10 atoms, 768 k-points, spin-polarised): from 42 s (bands at 362 k-points) to 58 s (bands at 437 k-points) on 16 vCPUs, summing to 12 min.", "BoltzTraP2, band interpolation and Boltzmann transport, 4 runs (10 atoms, 13 bands): from 6 s (154 irreducible k-points) to 69 s (3,064 irreducible k-points) on 4 vCPUs (AMD EPYC), summing to 90 s.", "Together these used 3.4 vCPU-hours."]}}